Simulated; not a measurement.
{"material": "amorphous Si₅₄Ba₂₃Zr₂₃ oxynitride with 40% N", "family": "silicate glasses and oxynitrides", "design": {"base": "Si", "second": "Zr", "second_percent": 23, "third": "Ba", "third_percent": 23, "fourth": null, "fourth_percent": 0, "nitrogen": 40}, "nominal_atomic_percent": {"Ba": 9.29, "N": 23.84, "O": 35.76, "Si": 21.82, "Zr": 9.29}, "method": "One cell of this glass, which learned potentials quenched from the melt and DFT then relaxed. One cell's values scatter about the glass's. Springs kept the hot anions from pairing. So fast a quench leaves more disorder than a real glass has, and the composition may really crystallise or unmix. VASP then calculated the cells in r²SCAN+rVV10 at one k-point, without spin. A cell counts as relaxed if no force is over 0.15 eV/Å. A learned potential proposes how the ions follow a strain or a field, and directions in which it slides are pinned. That can leave one cell's modulus a fifth too high. The moduli are Voigt's averages, an upper bound. Neighbours are counted within 1.32 times the cation's usual distance to its three nearest anions, and their means are over the cations. The mean bond length averages each kind of bond's median. The formation energy is from the elements' crystals and molecules, whose runs had their own cutoff and k-meshes, with no correction. The electrons' responses are plain r²SCAN's. The spectrum is of independent electrons on a finer mesh, with the empty bands raised by HSE06's shift. Tauc's line is fitted where α is 30,000 to 200,000 per cm, and no gap is given where it ends well below the cells' lowest transitions. The index is at 633 nm, from ε∞ in a finite field, with that spectrum's dispersion.", "check_against_measurements": {"summary": "Against measurements on dense films and bulk glasses of oxides and oxynitrides, this method's mean error, and its root-mean-square error in a change, were: density 1% low and 5% (45 cases); Young's modulus 18% low and 21% (29 cases); index 1% high and 3% (34 cases); dielectric constant κ 3% low and 37% (76 cases); Tauc gap 13% low and 23% (31 cases, and 1 with no value). Over amorphous materials of all sorts, they were 1% high and 2% for 50 bond lengths, and 1% high and 13% for 53 coordination numbers. No formation energy or thermal conductivity was compared.", "properties": {"density": {"bar": "met", "least_change_taken_as_resolved": "12%"}, "Young's modulus": {"bar": "missed, with an error in a change of 21% (23% among films), against a bar of 11% and 64% for predicting no change", "least_change_taken_as_resolved": "26%"}, "refractive index": {"bar": "missed, with an error in a change of 4.1% among films, against a bar of 3.5% and 19% for predicting no change", "least_change_taken_as_resolved": "7%"}, "dielectric constant κ": {"bar": "missed, with an error in a change of 37% (45% among films), against a bar of 15% and 90% for predicting no change", "least_change_taken_as_resolved": "45%"}, "Tauc gap": {"bar": "missed, with an error in a change of 23%, against a bar of 9% and 39% for predicting no change", "least_change_taken_as_resolved": "26%"}, "mean bond length": {"bar": "missed, with an error in a change of 2.7% among films, against a bar of 2% and 22% for predicting no change", "least_change_taken_as_resolved": "4%"}, "mean coordination number": {"bar": "missed, with an error in a change of 13% (15% among films), against a bar of 10% and 69% for predicting no change", "least_change_taken_as_resolved": "17%"}}}, "atoms_in_the_cell": {"Ba": 10, "N": 24, "O": 36, "Si": 22, "Zr": 9}, "density_g_per_cm3": 4.334, "youngs_modulus_gpa": 113.317, "mean_coordination": 5.488, "mean_bond_length_angstrom": 2.266, "formation_energy_ev_per_atom": -2.434, "static_dielectric_constant": 13.716, "refractive_index": 1.983, "tauc_gap_ev": 3.878, "bulk_modulus_gpa": 82.093, "shear_modulus_gpa": 44.615, "electronic_dielectric_constant": 3.787, "hse06_gap_between_levels_at_gamma_ev": 3.832, "failures": [], "structure_from_the_learned_potential": {"cubic_cell_side_angstrom": 11.276, "positions_angstrom": {"Ba": [[9.631, 0.369, 7.172], [3.691, 2.363, 3.329], [0.087, 6.951, 8.11], [7.575, 7.557, 2.379], [6.049, 10.849, 1.666], [2.605, 1.879, 7.707], [1.432, 6.247, 3.62], [11.129, 10.568, 3.172], [5.142, 9.637, 8.987], [6.017, 6.184, 7.333]], "N": [[6.714, 1.632, 5.068], [11.241, 6.54, 0.5], [1.009, 3.831, 9.522], [9.566, 4.91, 9.058], [10.651, 3.734, 6.988], [7.578, 6.925, 11.073], [7.009, 3.094, 7.524], [7.941, 1.204, 0.14], [10.721, 3.928, 3.238], [5.027, 3.471, 0.98], [5.289, 1.128, 7.252], [5.066, 6.379, 1.006], [4.659, 3.488, 5.695], [0.052, 9.795, 8.382], [2.489, 8.992, 4.533], [3.821, 6.18, 5.399], [0.381, 9.553, 0.047], [7.272, 9.75, 10.768], [2.063, 6.786, 9.807], [4.017, 0.801, 0.409], [9.68, 8.299, 10.243], [4.44, 8.601, 2.697], [1.028, 1.154, 10.772], [4.606, 9.279, 6.202]], "O": [[2.006, 3.965, 5.361], [8.281, 4.867, 2.048], [1.091, 3.285, 1.053], [3.226, 4.74, 7.566], [5.1, 5.818, 9.699], [9.437, 3.475, 0.232], [7.338, 10.035, 6.483], [7.241, 8.008, 8.667], [2.247, 8.464, 7.396], [10.103, 2.223, 9.095], [11.202, 7.048, 5.564], [4.16, 9.065, 0.082], [8.787, 6.251, 6.463], [9.871, 8.552, 1.892], [3.144, 2.97, 10.361], [2.327, 10.461, 2.194], [0.593, 1.309, 6.189], [10.529, 1.483, 1.78], [6.987, 9.943, 4.03], [2.273, 10.728, 6.806], [2.624, 10.405, 9.335], [2.726, 5.157, 0.396], [6.684, 7.618, 5.125], [1.13, 1.969, 3.43], [5.55, 2.257, 9.837], [7.701, 2.196, 2.727], [4.313, 11.05, 3.939], [3.552, 4.882, 2.851], [7.329, 0.542, 8.89], [9.105, 8.554, 5.073], [9.576, 11.009, 9.987], [9.511, 1.568, 4.75], [7.1, 4.59, 10.898], [2.45, 7.457, 1.287], [9.347, 6.212, 3.894], [8.372, 3.89, 4.639]], "Si": [[4.477, 2.289, 11.123], [7.918, 11.207, 10.327], [1.511, 2.77, 10.795], [7.924, 8.297, 10.102], [3.437, 4.619, 5.92], [9.658, 7.003, 5.294], [8.096, 2.224, 4.294], [2.908, 9.347, 6.125], [10.8, 3.66, 8.74], [1.661, 6.542, 0.138], [4.123, 4.922, 1.379], [9.22, 4.654, 3.369], [5.873, 2.535, 6.255], [7.545, 9.014, 5.25], [6.161, 5.958, 10.946], [6.322, 1.789, 8.486], [4.065, 7.895, 1.181], [10.654, 8.202, 0.526], [10.682, 9.706, 9.921], [0.192, 2.709, 2.313], [1.686, 9.869, 8.136], [3.325, 9.84, 3.306]], "Zr": [[5.726, 11.043, 5.564], [4.631, 7.778, 4.682], [0.213, 2.849, 5.199], [9.24, 5.448, 10.998], [7.436, 3.059, 0.94], [10.108, 1.561, 11.066], [8.786, 4.362, 7.175], [3.048, 5.136, 9.496], [2.358, 10.86, 0.084]]}}, "structure_relaxed_by_dft": {"cubic_cell_side_angstrom": 11.258, "positions_angstrom": {"Ba": [[9.564, 0.336, 7.158], [3.663, 2.378, 3.333], [0.133, 6.914, 8.086], [7.576, 7.606, 2.343], [6.066, 10.912, 1.708], [2.566, 1.835, 7.749], [1.386, 6.2, 3.576], [11.117, 10.589, 3.257], [5.161, 9.66, 8.962], [5.977, 6.215, 7.295]], "N": [[6.682, 1.632, 5.076], [11.241, 6.517, 0.504], [0.988, 3.83, 9.547], [9.547, 4.908, 9.057], [10.629, 3.761, 6.989], [7.587, 6.899, 11.037], [6.987, 3.089, 7.524], [7.957, 1.194, 0.151], [10.695, 3.924, 3.235], [5.013, 3.475, 0.988], [5.264, 1.119, 7.262], [5.069, 6.391, 0.975], [4.612, 3.472, 5.699], [0.047, 9.778, 8.337], [2.517, 8.929, 4.482], [3.787, 6.173, 5.45], [0.426, 9.524, 0.007], [7.273, 9.717, 10.794], [2.102, 6.762, 9.802], [4.026, 0.792, 0.414], [9.686, 8.279, 10.235], [4.477, 8.628, 2.643], [1.034, 1.15, 10.749], [4.611, 9.224, 6.171]], "O": [[1.968, 3.954, 5.328], [8.265, 4.858, 2.033], [1.127, 3.25, 1.097], [3.14, 4.692, 7.571], [5.116, 5.788, 9.655], [9.442, 3.459, 0.22], [7.29, 10.0, 6.482], [7.249, 8.022, 8.646], [2.249, 8.442, 7.366], [10.088, 2.206, 9.073], [11.193, 7.061, 5.543], [4.113, 9.053, 0.023], [8.764, 6.261, 6.439], [9.922, 8.539, 1.909], [3.139, 2.97, 10.358], [2.313, 10.451, 2.179], [0.543, 1.283, 6.219], [10.505, 1.467, 1.785], [6.999, 9.968, 4.016], [2.265, 10.695, 6.722], [2.616, 10.439, 9.265], [2.724, 5.139, 0.429], [6.661, 7.61, 5.055], [1.103, 1.939, 3.461], [5.555, 2.254, 9.845], [7.661, 2.189, 2.724], [4.282, 11.046, 3.94], [3.609, 4.944, 2.881], [7.311, 0.521, 8.895], [9.086, 8.561, 5.053], [9.567, 10.976, 9.964], [9.477, 1.56, 4.743], [7.096, 4.571, 10.868], [2.457, 7.448, 1.292], [9.326, 6.215, 3.876], [8.346, 3.888, 4.631]], "Si": [[4.473, 2.29, 11.118], [7.912, 11.173, 10.334], [1.51, 2.767, 10.798], [7.931, 8.281, 10.09], [3.387, 4.598, 5.928], [9.643, 7.01, 5.274], [8.053, 2.217, 4.296], [2.912, 9.299, 6.08], [10.773, 3.653, 8.739], [1.674, 6.523, 0.146], [4.139, 4.938, 1.388], [9.192, 4.652, 3.363], [5.837, 2.532, 6.261], [7.519, 9.006, 5.227], [6.164, 5.944, 10.912], [6.313, 1.782, 8.484], [4.067, 7.903, 1.147], [10.683, 8.191, 0.525], [10.681, 9.68, 9.885], [0.183, 2.689, 2.332], [1.679, 9.858, 8.079], [3.332, 9.822, 3.272]], "Zr": [[5.684, 11.02, 5.568], [4.594, 7.716, 4.624], [0.167, 2.828, 5.22], [9.259, 5.456, 10.995], [7.441, 3.061, 0.93], [10.109, 1.549, 11.038], [8.748, 4.381, 7.181], [3.067, 5.101, 9.499], [2.361, 10.83, 0.069]]}}, "run_times": ["melt and quench on the learned potential PET-MAD-S 1.6 (with VASP's single points, to correct its pressure), 6 runs (99 to 102 atoms): 7,110 to 8,377 s each on 4 vCPUs (AMD EPYC).", "r²SCAN+rVV10 relaxation in VASP, 6 runs (99 to 102 atoms): 477 to 1,434 s each on 16 vCPUs (AMD EPYC, Intel Xeon).", "r²SCAN response to a field in VASP, 4 runs (99 to 102 atoms): 833 to 2,548 s each on 16 vCPUs (AMD EPYC, Intel Xeon).", "r²SCAN+rVV10 force constants in VASP, 4 runs (99 to 102 atoms): 375 to 660 s each on 16 vCPUs (AMD EPYC, Intel Xeon).", "r²SCAN+rVV10 elastic constants in VASP, 6 runs (99 to 102 atoms): 794 to 1,324 s each on 16 vCPUs (AMD EPYC, Intel Xeon).", "HSE06 levels in VASP, 4 runs (99 to 102 atoms): 221 to 475 s each on 16 vCPUs (AMD EPYC, Intel Xeon).", "r²SCAN optical spectrum in VASP, 4 runs (99 to 102 atoms): 635 to 1,166 s each on 16 vCPUs (AMD EPYC)."]}